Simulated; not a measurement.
{"formula": "Fe3Ge", "space_group": "P6_3/mmc", "property": "Bader charges", "method": {"name": "r²SCAN, with Bader's analysis of the density", "program": "our DFT code", "known_error": "In our tests on over 100 crystals, our DFT code's and VASP's mean charges of an element differed by 0.01 e in the median, and by about 0.3 e at most, in perchlorates, where our DFT code's match a calculation with all the electrons."}, "notes": ["A Bader charge is not an oxidation state: in a salt it's usually smaller, and in an alloy it also counts how the atoms share the space.", "Our own script averages the atoms' charges, and gives any maximum of the density on a bond between two like atoms of a non-metal or metalloid to those atoms.", "Electrons between the atoms, as in an electride, count as an atom's unless the density has a maximum there.", "The remaining notes are on the crystal's structure and ground state.", "A real form can lie above another if it is made at high pressure or temperature. DFT can also misrank two forms, as r²SCAN puts rutile above anatase, and hcp Co above bcc.", "r²SCAN puts the magnetic metals Cr, Fe and Co too low in energy beside many of their compounds, so one that has been made can seem unstable, most of all where that element is among its competing phases.", "r²SCAN can give a metal moments that are too large, or that the real one lacks, and can choose the wrong order."], "structure": {"cell": {"a": 5.175, "c": 4.231}, "sites": [["Fe", "6h", 0.8392, 0.6784, 0.25], ["Ge", "2c", "1/3", "2/3", 0.25]], "relaxed_in": "r²SCAN", "starting_structure": "a measured one from the Crystallography Open Database"}, "values": {"mean_charges_e": {"Fe": 0.16, "Ge": -0.47}, "mean_basin_volumes_Å3": {"Fe": 11.2, "Ge": 15.3}}, "ground_state": {"method": "r²SCAN", "program": "our DFT code", "energy_above_hull_meV_per_atom": 37, "magnetic_order": "ferromagnetic"}, "notes_on_the_results": {"notes": ["The remaining notes are on the crystal's structure and ground state.", "The crystal lies 37 meV per atom above another structure of this formula, one from the Materials Project in space group Pm-3m."]}, "run_times": {"this_property": ["Our DFT code, r²SCAN single point with Bader charges (8 atoms, 1,200 k-points, spin-polarised): 1.8 min on 4 vCPUs (Intel Xeon)."]}}